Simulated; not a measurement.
{"formula": "Sc2NiCu", "space_group": "P4/mmm", "property": "optical response and colour of a metal", "method": {"name": "r²SCAN", "program": "dft", "known_error": "In our tests on 21 metals, its reflectance near 633 nm missed the measured one by 4 percentage points in the median, but by 19 to 28 in copper, TiN and AuAl₂, and in an earlier test by 38 in VN."}, "notes": ["The spectrum is that of independent particles, without local fields or spin–orbit coupling. The free electrons' damping isn't calculated, but taken as 0.1 eV. The transitions between bands are smeared by 0.1 eV, and their lifetimes, which would smooth peaks and dips, are left out.", "A reflectance is a flat surface's at normal incidence, and the colour is that of its mirror reflection in daylight. They and ε are means over polarisations. The film is free-standing and has that mean ε, and the sunlight is AM1.5G. The sphere is far smaller than the wavelength, and a value for a range is a mean over photon energy. The dip is the lowest clear local minimum from 390 to 750 nm, and its place is only rough.", "r²SCAN puts the filled d bands of Cu too high, so any transitions from them begin too low, in a true metal by some tenths of an eV.", "The lowest plasmon is taken as the first energy at which ε₁ rises through zero with an ε₂ under 2, or under 5 if that zero is sharp. The strongest peak of energy loss can lie far higher. Over 8 eV ε₁ often grazes zero, so the plasmon can be many eV wide, and another zero could have counted. Its energy hasn't been tested against measurement."], "values": {"unscreened_plasma_energy_of_free_electrons_eV": 5.95, "polarisation_of_plasmon_and_onset": "none, as they are those of the mean ε", "lowest_plasmon_eV": 13.3, "interband_onset_eV": null, "reflectance_percent": {"450 nm": 36, "550 nm": 37, "633 nm": 39, "650 nm": 40}, "permittivity_at_633_nm": {"ε1": -0.33, "ε2": 7.6}, "dip_in_reflectance": {"wavelength_nm": 390, "reflectance_percent": 33}, "interband_ε2": {"0.5 eV": 34, "0.75 eV": 16, "1 eV": 12, "1.25 eV": 8.7, "1.5 eV": 5.4, "2 eV": 7.3, "3 eV": 8.4, "5 eV": 7.5}, "plasmonic_quality_−ε1/ε2_at_633_nm": 0.04, "colour_CIELAB": {"L*": 68, "a*": -1, "b*": 1, "C*": 1}, "sunlight_absorbed_by_an_opaque_piece_percent": 40, "daylight_through_a_10_nm_film_percent": 45, "width_of_hyperbolic_range_eV": 0.0, "absorption_of_a_small_sphere_in_water_um2_per_um3": {"400 to 700 nm": 23, "700 to 1350 nm": 10}, "mean_interband_ε2_from_800_to_2500_nm": 13}, "structure": {"cell": {"a": 4.514, "c": 3.187}, "sites": [["Sc", "2e", 0, 0.5, 0.5], ["Ni", "1a", 0, 0, 0], ["Cu", "1c", 0.5, 0.5, 0]], "relaxed_in": "r²SCAN", "starting_structure": "a calculated one from the Alexandria database"}, "ground_state": {"method": "r²SCAN", "program": "dft", "energy_above_hull_meV_per_atom": 9, "magnetic_order": "none"}, "notes_on_the_results": {"notes": ["The free electrons' plasma energy is 5.95 eV (5.9 across c and 6.0 along c). The mean ε₁ first rises through zero at 2.00 eV, but with an ε₂ of 7.8 that is too damped to count as a plasmon. The lowest zero that is sharp, or has little loss, is the plasmon at 13.30 eV.", "Up to 8 eV, the mean ε₂ of the transitions between bands has a local peak of 12 at 4.3 eV. It is already over 1 at 0.3 eV, the lowest energy that is looked at, so no onset is given. A clear window, in which it stays under 1 just above the plasmon, is looked for only where the plasmon lies under 5 eV.", "At 633 nm, depending on the polarisation, it reflects 40% across c and 37% along c, a contrast of 3 points.", "Between 0.5 and 5 eV, a small sphere of it in water absorbs with its most prominent peak at 1.72 eV, where its cross-section for each volume is 30 μm² per μm³ and ε is −4.0 + 5.6i. By 5 eV that cross-section has risen further, to 66. The sphere's plasmon needs ε₁ near −3.5 and a small ε₂."]}, "run_times": {"this_property": ["r²SCAN single point with independent-particle optics (4 atoms, 882 k-points, 441-point k-mesh for the optics, 67 bands, k·p interpolation between the k-points): 30 s on 4 vCPUs (Intel Xeon)."]}}